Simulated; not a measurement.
{"formula": "Ra(OH)2·H2O", "space_group": "Pmc2_1", "property": "spin–orbit splittings at the band edges", "method": {"name": "r²SCAN with spin–orbit coupling", "program": "dft", "known_error": "In our tests on 11 semiconductors with no atom heavier than tellurium, r²SCAN's split-off energies were typically 5% under the measured ones (in Carrier and Wei, arXiv:cond-mat/0403409), while its gaps are usually too narrow, and its spin splittings have had only one test against measurement (Sakano et al., arXiv:1205.3005)."}, "notes": ["The bands, and so the gap, were made self-consistent with spin–orbit coupling, with no atom moved.", "Coordinates of k are in the reciprocal axes of the conventional cell.", "The remaining notes are on the crystal's structure and ground state.", "Nearly all the compounds of Ra from which the hull is built are copies of like elements' compounds, so a missing competing phase is likelier than usual.", "The gap in r²SCAN+rVV10 is typically 20 to 30% too narrow, by our tests.", "With spin–orbit coupling a gap in r²SCAN+rVV10 is usually too narrow, so it needn't be nearer the real one than the gap without."], "structure": {"cell": {"a": 4.039, "b": 6.372, "c": 6.823}, "sites": [["Ra", "2a", 0, 0.16, 0], ["O", "2a", 0, 0.2941, 0.405], ["O", "2b", 0.5, 0.0574, 0.7177], ["O", "2b", 0.5, 0.4867, 0.0441], ["H", "2b", 0.5, 0.1834, 0.6383], ["H", "2b", 0.5, 0.4925, 0.1857], ["H", "4c", 0.1966, 0.3695, 0.4612]], "relaxed_in": "r²SCAN+rVV10", "starting_structure": "a guess, made by putting other elements into another crystal's structure, with its cell estimated from like compounds, by learned potentials and a fit to DFT's volumes"}, "values": {"r²SCAN_gap_without_the_coupling_eV": 4.43, "r²SCAN_gap_with_the_coupling_eV": 4.29, "valence_top_at": "near k = (0.48, 0.5, 0)", "conduction_bottom_at": "near k = (0, 0.01, 0)", "valence_spin_splitting_meV": 17, "valence_spin_splitting_coefficient_α_eV_Å": 0.26, "conduction_spin_splitting_meV": 1, "conduction_spin_splitting_coefficient_α_eV_Å": 0.11}, "ground_state": {"method": "r²SCAN+rVV10", "program": "dft", "energy_above_hull_meV_per_atom": 0, "magnetic_order": "none"}, "notes_on_the_results": {"notes": ["Without the coupling, neither edge is a threefold level that lies clear of the other bands, so no split-off energy is given.", "Spins at the valence edge: the band's two branches lie 17 meV apart. The edge lies 0.032 Å⁻¹ from the zone-boundary point k = (0.5, 0.5, 0), where time reversal makes them meet, and 4.0 meV higher than the band there. Near that point they part by 2αk, with a linear coefficient α of 0.26 eV Å along [1 0 0] and next to nothing across it. The spins keep mostly to one axis, along [0 1 0]. Their component along it makes up 99% of their squared length, with each direction of k weighted by its splitting squared. Rashba's pattern makes up 60% of the spins' squared length, with the same weights.", "Spins at the conduction edge: the band's two branches lie 1.1 meV apart. The edge lies 0.005 Å⁻¹ from Γ, where time reversal makes them meet, and under 1 meV lower than the band there. Near Γ they part by 2αk, with a linear coefficient α of 0.11 eV Å across [0 0 1] and next to nothing along it. The spins circle round the point at right angles to k, in Rashba's pattern. Their component along any one axis makes up at most 53% of their squared length, with each direction of k weighted by its splitting squared. Rashba's pattern makes up 100% of the spins' squared length, with the same weights."]}, "run_times": {"this_property": ["r²SCAN single point, 2 runs (16 atoms): 8 s (54 k-points) and 54 s (224 k-points) on 4 vCPUs (Intel Xeon).", "r²SCAN single point with band energies (16 atoms, 54 k-points, bands at 94 k-points): 17 s on 16 vCPUs (Intel Xeon).", "r²SCAN single point with band energies, 2 runs (16 atoms, 54 k-points): 21 s (bands at 15 k-points) and 27 s (bands at 7 k-points) on 4 vCPUs (Intel Xeon).", "r²SCAN+SOC single point with band energies (16 atoms, 54 k-points, with a search for the band edges over many further k-points): 2.9 min on 16 vCPUs (Intel Xeon).", "Together these used 58 vCPU-minutes."]}}